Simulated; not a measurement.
{"material": "amorphous Ge₃₆Hf₂₇Ta₂₆Si₁₁ oxide", "family": "optical oxide films and glasses", "design": {"base": "Ge", "second": "Hf", "second_percent": 27, "third": "Ta", "third_percent": 26, "fourth": "Si", "fourth_percent": 11}, "nominal_atomic_percent": {"Ge": 11.5, "Hf": 8.63, "O": 68.05, "Si": 3.51, "Ta": 8.31}, "method": "One cell of this glass, which learned potentials quenched from the melt and DFT then relaxed. One cell's values scatter about the glass's. Springs kept the hot anions from pairing. So fast a quench leaves more disorder than a real glass has, and the composition may really crystallise or unmix. VASP then calculated the cells in r²SCAN+rVV10 at one k-point, without spin. A cell counts as relaxed if no force is over 0.15 eV/Å. A learned potential proposes how the ions follow a strain or a field, and directions in which it slides are pinned. That can leave one cell's modulus a fifth too high. The moduli are Voigt's averages, an upper bound. Neighbours are counted within 1.32 times the cation's usual distance to its three nearest anions, and their means are over the cations. The mean bond length averages each kind of bond's median. The formation energy is from the elements' crystals and molecules, whose runs had their own cutoff and k-meshes, with no correction. The electrons' responses are plain r²SCAN's. The spectrum is of independent electrons on a finer mesh, with the empty bands raised by HSE06's shift. Tauc's line is fitted where α is 30,000 to 200,000 per cm, and no gap is given where it ends well below the cells' lowest transitions. The index is at 633 nm, from ε∞ in a finite field, with that spectrum's dispersion.", "check_against_measurements": {"summary": "Against measurements on dense films and bulk glasses of oxides and oxynitrides, this method's mean error, and its root-mean-square error in a change, were: density 1% low and 5% (45 cases); Young's modulus 18% low and 21% (29 cases); index 1% high and 3% (34 cases); dielectric constant κ 3% low and 37% (76 cases); Tauc gap 13% low and 23% (31 cases, and 1 with no value). Over amorphous materials of all sorts, they were 1% high and 2% for 50 bond lengths, and 1% high and 13% for 53 coordination numbers. No formation energy or thermal conductivity was compared.", "properties": {"density": {"bar": "met", "least_change_taken_as_resolved": "12%"}, "Young's modulus": {"bar": "missed, with an error in a change of 21% (23% among films), against a bar of 11% and 64% for predicting no change", "least_change_taken_as_resolved": "26%"}, "refractive index": {"bar": "missed, with an error in a change of 4.1% among films, against a bar of 3.5% and 19% for predicting no change", "least_change_taken_as_resolved": "7%"}, "dielectric constant κ": {"bar": "missed, with an error in a change of 37% (45% among films), against a bar of 15% and 90% for predicting no change", "least_change_taken_as_resolved": "57%"}, "Tauc gap": {"bar": "missed, with an error in a change of 23%, against a bar of 9% and 39% for predicting no change", "least_change_taken_as_resolved": "26%"}, "mean bond length": {"bar": "missed, with an error in a change of 2.7% among films, against a bar of 2% and 22% for predicting no change", "least_change_taken_as_resolved": "4%"}, "mean coordination number": {"bar": "missed, with an error in a change of 13% (15% among films), against a bar of 10% and 69% for predicting no change", "least_change_taken_as_resolved": "17%"}}}, "atoms_in_the_cell": {"Ge": 12, "Hf": 8, "O": 66, "Si": 3, "Ta": 8}, "density_g_per_cm3": 5.579, "youngs_modulus_gpa": 66.058, "mean_coordination": 4.871, "mean_bond_length_angstrom": 1.888, "formation_energy_ev_per_atom": -2.656, "static_dielectric_constant": 10.22, "refractive_index": 1.801, "tauc_gap_ev": 5.23, "bulk_modulus_gpa": 41.614, "shear_modulus_gpa": 26.735, "electronic_dielectric_constant": 3.158, "hse06_gap_between_levels_at_gamma_ev": 5.154, "failures": [], "structure_from_the_learned_potential": {"cubic_cell_side_angstrom": 11.34, "positions_angstrom": {"Ge": [[10.412, 9.707, 4.608], [11.296, 6.974, 8.057], [0.011, 0.682, 7.089], [2.615, 1.295, 10.526], [8.793, 3.524, 10.588], [2.005, 10.72, 1.593], [4.66, 0.541, 2.989], [3.426, 3.525, 11.34], [9.884, 1.078, 0.86], [3.866, 10.286, 9.064], [6.444, 2.032, 5.747], [4.018, 4.347, 2.688]], "Hf": [[8.322, 9.142, 7.475], [2.816, 7.279, 2.068], [1.978, 8.235, 10.406], [6.091, 5.718, 0.463], [9.408, 4.462, 4.911], [5.137, 10.314, 6.084], [1.829, 9.381, 6.644], [7.524, 10.946, 3.043]], "O": [[0.861, 9.219, 4.857], [6.961, 9.751, 6.18], [5.562, 10.696, 3.991], [7.671, 7.395, 8.128], [7.174, 5.735, 10.167], [8.232, 3.948, 3.315], [2.962, 11.007, 6.04], [8.291, 6.221, 4.831], [4.078, 1.847, 0.022], [6.763, 10.101, 1.327], [1.114, 6.833, 9.322], [5.488, 7.243, 4.561], [3.819, 1.667, 3.94], [8.933, 7.865, 10.866], [1.223, 11.167, 3.034], [9.655, 10.911, 3.509], [1.564, 0.266, 0.129], [2.699, 9.028, 8.579], [10.291, 2.73, 4.308], [5.021, 1.061, 6.146], [3.052, 0.488, 9.045], [7.141, 6.386, 2.118], [2.742, 7.137, 4.398], [4.251, 5.856, 6.324], [4.643, 4.653, 10.956], [11.12, 1.664, 1.893], [1.442, 1.67, 7.046], [1.51, 2.078, 4.515], [10.355, 8.063, 3.827], [10.087, 8.208, 8.634], [1.017, 6.647, 2.681], [10.998, 0.212, 5.409], [1.938, 9.018, 1.208], [0.875, 7.451, 6.623], [7.729, 8.987, 3.551], [3.63, 4.394, 4.346], [0.545, 10.474, 7.675], [3.943, 9.682, 10.724], [7.232, 1.598, 4.229], [2.751, 6.842, 0.179], [10.027, 1.497, 7.851], [8.927, 3.646, 6.591], [0.299, 9.275, 10.445], [4.425, 8.552, 2.336], [5.726, 7.658, 0.084], [6.047, 1.111, 2.112], [2.776, 3.724, 1.649], [5.606, 3.712, 2.349], [7.561, 3.574, 0.566], [9.767, 10.753, 0.393], [11.093, 5.547, 4.95], [9.826, 2.136, 10.851], [5.918, 3.735, 5.675], [4.376, 5.947, 2.109], [8.142, 3.06, 9.034], [9.603, 5.032, 10.498], [3.521, 3.232, 6.592], [8.726, 10.309, 9.06], [2.074, 2.981, 10.306], [9.689, 9.295, 6.12], [10.016, 5.806, 8.031], [7.512, 1.535, 7.026], [3.791, 10.984, 1.751], [5.267, 10.276, 8.12], [3.894, 8.597, 6.146], [8.438, 1.23, 1.88]], "Si": [[4.069, 7.174, 5.354], [4.39, 4.327, 5.785], [8.712, 2.452, 7.649]], "Ta": [[5.203, 9.238, 0.846], [9.807, 9.448, 10.344], [8.744, 6.508, 9.448], [0.554, 7.129, 4.404], [7.2, 7.224, 3.752], [2.88, 1.626, 5.766], [7.24, 2.771, 2.337], [11.321, 1.301, 3.766]]}}, "structure_relaxed_by_dft": {"cubic_cell_side_angstrom": 11.33, "positions_angstrom": {"Ge": [[10.408, 9.69, 4.592], [11.29, 6.942, 8.037], [0.012, 0.677, 7.091], [2.607, 1.295, 10.503], [8.793, 3.529, 10.578], [1.996, 10.714, 1.583], [4.65, 0.562, 2.98], [3.414, 3.524, 0.008], [9.883, 1.069, 0.857], [3.87, 10.276, 9.046], [6.434, 2.044, 5.747], [4.008, 4.334, 2.705]], "Hf": [[8.305, 9.135, 7.455], [2.814, 7.264, 2.061], [1.994, 8.227, 10.392], [6.069, 5.743, 0.473], [9.397, 4.465, 4.914], [5.132, 10.311, 6.059], [1.833, 9.36, 6.637], [7.517, 10.95, 3.05]], "O": [[0.863, 9.205, 4.843], [6.962, 9.754, 6.147], [5.54, 10.697, 3.987], [7.65, 7.394, 8.123], [7.174, 5.731, 10.171], [8.231, 3.944, 3.324], [2.953, 10.994, 6.039], [8.289, 6.228, 4.842], [4.063, 1.836, 0.037], [6.745, 10.107, 1.333], [1.117, 6.831, 9.309], [5.489, 7.219, 4.553], [3.823, 1.702, 3.936], [8.943, 7.854, 10.863], [1.233, 11.152, 3.042], [9.655, 10.906, 3.494], [1.547, 0.265, 0.118], [2.699, 9.02, 8.557], [10.304, 2.747, 4.3], [5.004, 1.065, 6.143], [3.054, 0.491, 9.02], [7.139, 6.37, 2.121], [2.744, 7.139, 4.394], [4.228, 5.868, 6.342], [4.655, 4.632, 10.958], [11.12, 1.66, 1.888], [1.442, 1.668, 7.058], [1.515, 2.07, 4.526], [10.341, 8.043, 3.807], [10.083, 8.188, 8.618], [1.023, 6.606, 2.673], [10.975, 0.217, 5.408], [1.94, 9.003, 1.209], [0.893, 7.432, 6.609], [7.723, 8.995, 3.553], [3.616, 4.416, 4.363], [0.543, 10.451, 7.665], [3.917, 9.671, 10.708], [7.225, 1.591, 4.231], [2.766, 6.823, 0.172], [10.018, 1.501, 7.851], [8.897, 3.618, 6.572], [0.323, 9.284, 10.417], [4.43, 8.537, 2.356], [5.707, 7.673, 0.081], [6.051, 1.116, 2.108], [2.762, 3.72, 1.66], [5.595, 3.696, 2.383], [7.567, 3.578, 0.57], [9.758, 10.734, 0.387], [11.085, 5.534, 4.958], [9.833, 2.141, 10.843], [5.906, 3.746, 5.677], [4.377, 5.936, 2.109], [8.128, 3.066, 9.03], [9.616, 5.035, 10.483], [3.516, 3.236, 6.612], [8.732, 10.309, 9.033], [2.062, 2.984, 10.288], [9.683, 9.269, 6.107], [9.997, 5.778, 8.01], [7.484, 1.52, 7.036], [3.789, 10.969, 1.741], [5.272, 10.264, 8.1], [3.898, 8.598, 6.132], [8.435, 1.224, 1.88]], "Si": [[4.072, 7.169, 5.352], [4.376, 4.337, 5.804], [8.69, 2.438, 7.649]], "Ta": [[5.177, 9.255, 0.862], [9.815, 9.434, 10.314], [8.736, 6.509, 9.443], [0.557, 7.11, 4.393], [7.205, 7.224, 3.748], [2.886, 1.626, 5.778], [7.239, 2.775, 2.327], [11.309, 1.3, 3.768]]}}, "run_times": ["melt and quench on the learned potential PET-MAD-S 1.6 (with VASP's single points, to correct its pressure), 6 runs (97 to 101 atoms): 7,468 to 16,866 s each on 4 vCPUs (AMD EPYC).", "r²SCAN+rVV10 relaxation in VASP, 6 runs (97 to 101 atoms): 704 to 4,331 s each on 16 vCPUs (AMD EPYC, Intel Xeon).", "r²SCAN response to a field in VASP, 4 runs (97 to 100 atoms): 1,411 to 2,512 s each on 16 vCPUs (AMD EPYC, Intel Xeon).", "r²SCAN+rVV10 force constants in VASP, 4 runs (97 to 100 atoms): 1,061 to 1,282 s each on 16 vCPUs (AMD EPYC, Intel Xeon).", "r²SCAN+rVV10 elastic constants in VASP, 6 runs (97 to 101 atoms): 1,578 to 3,255 s each on 16 vCPUs (AMD EPYC, Intel Xeon).", "HSE06 levels in VASP, 4 runs (97 to 100 atoms): 176 to 364 s each on 16 vCPUs (AMD EPYC, Intel Xeon).", "r²SCAN optical spectrum in VASP, 4 runs (97 to 100 atoms): 771 to 1,019 s each on 16 vCPUs (AMD EPYC)."]}